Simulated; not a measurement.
{"formula": "SrTiF6", "space_group": "R-3m", "property": "spin–orbit splittings at the band edges", "method": {"name": "r²SCAN with spin–orbit coupling", "program": "dft", "known_error": "In our tests on 11 semiconductors with no atom heavier than tellurium, r²SCAN's split-off energies were typically 5% under the measured ones (in Carrier and Wei, arXiv:cond-mat/0403409), while its gaps are usually too narrow, and its spin splittings have had only one test against measurement (Sakano et al., arXiv:1205.3005)."}, "notes": ["The bands, and so the gap, were made self-consistent with spin–orbit coupling, with no atom moved.", "The crystal has an inversion, which with time reversal keeps every level twofold, so no band's spins are split.", "Coordinates of k are in the reciprocal axes of the conventional cell.", "The remaining notes are on the crystal's structure and ground state.", "The gap of a halide in r²SCAN is typically 25 to 35% too narrow, by our tests."], "values": {"r²SCAN_gap_without_the_coupling_eV": 4.91, "r²SCAN_gap_with_the_coupling_eV": 4.91, "valence_top_at": "Γ", "conduction_bottom_at": "zone-boundary point k = (0.5, 0.5, 0)", "valence_spin_splitting_meV": 0, "valence_spin_splitting_coefficient_α_eV_Å": 0, "conduction_spin_splitting_meV": 0, "conduction_spin_splitting_coefficient_α_eV_Å": 0}, "structure": {"cell": {"a": 7.158, "c": 6.984}, "sites": [["Sr", "3a", 0, 0, 0], ["Ti", "3b", 0, 0, 0.5], ["F", "18h", 0.1197, 0.8803, 0.6623]], "relaxed_in": "r²SCAN", "starting_structure": "a calculated one from the Alexandria database"}, "ground_state": {"method": "r²SCAN", "program": "dft", "energy_above_hull_meV_per_atom": 0, "magnetic_order": "none"}, "notes_on_the_results": {"notes": ["Without the coupling, the conduction edge at the zone-boundary point k = (0.5, 0.5, 0) has three levels within 202 meV. With it, the second pair of levels there lies 121 meV higher than the first, and the third 206 meV higher. The closest fit to one threefold level has a split-off energy of 36 meV. That doesn't count as a value, since unrelated levels can fit so small an energy by chance.", "Without the coupling, the valence edge isn't a threefold level that lies clear of the other bands, so it gets no split-off energy."]}, "run_times": {"this_property": ["r²SCAN+SOC single point with band energies (8 atoms, 100 k-points, with a search for the band edges over many further k-points): 7 s on 16 vCPUs (AMD EPYC)."]}}